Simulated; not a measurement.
{"formula": "Na2CdMoF8", "space_group": "C2/m", "property": "effective masses", "method": {"name": "r²SCAN+U without spin–orbit coupling or phonons, as the bare bands' conductivity masses, averaged over each edge's carriers at 300 K", "program": "The DFT code and BoltzTraP2 26.3.1"}, "notes": ["A carrier's mass is the harmonic mean over directions.", "The distance to the next band is the least at one k-point, among the states within 0.1 eV of the edge.", "A density-of-states mass is that of one band with both spins which would hold as many carriers.", "The moments are held in their order, which a real crystal may have lost at 300 K. Another order, even of nearly the same energy, can halve or double a heavy mass.", "Values are capped at 50 mₑ. A heavier mass is only rough, and the interpolation's noise can make it far too light.", "These masses can depend strongly on the U, and with the same U two codes differed by a quarter in one of our tests. Real carriers in such a crystal may hop as small polarons, which are left out.", "Coordinates of k are in the reciprocal axes of the conventional cell.", "The remaining notes are on the crystal's structure and ground state.", "The gap in r²SCAN+U may be too narrow, but a U on Mo or W can also open a gap in a crystal that is really a metal.", "r²SCAN+U can choose the wrong magnetic order, or give one to a crystal that really has none."], "caution": "Some of these results are doubtful; see the notes after them.", "values": {"electron_mass_mₑ": "over 50", "electron_masses_by_direction_mₑ": {"along b": "over 50", "at 2° from the normal to the bc plane": "over 50", "at 2° from c": "over 50"}, "electron_density_of_states_mass_mₑ": 22, "effective_density_of_conduction_states_at_300_K_per_cm3": 2.6e+21, "conduction_bottom_at": "zone-boundary point k = (1, 0, −0.5)", "distance_to_the_next_conduction_band_of_its_spin_eV": 1.91, "distance_to_the_conduction_bottom_of_the_other_spin_eV": 1.09, "hole_mass_mₑ": 44, "hole_masses_by_direction_mₑ": {"along b": 22, "at 2° from a": "over 50", "at 2° from the normal to the ab plane": "over 50"}, "hole_density_of_states_mass_mₑ": 13, "effective_density_of_valence_states_at_300_K_per_cm3": 1.2e+21, "valence_top_at": "Γ", "distance_to_the_next_valence_band_of_its_spin_eV": 0.12, "distance_to_the_valence_top_of_the_other_spin_eV": 1.34}, "structure": {"cell": {"a": 7.155, "b": 6.957, "c": 6.988, "beta": 90.91}, "sites": [["Na", "4i", 0.4963, 0, 0.244], ["Cd", "2a", 0, 0, 0], ["Mo", "2c", 0, 0, 0.5], ["F", "4g", 0, 0.2966, 0], ["F", "4h", 0, 0.2787, 0.5], ["F", "4i", 0.1828, 0, 0.2827], ["F", "4i", 0.1846, 0, 0.7086]], "relaxed_in": "r²SCAN+U (U = 2.7 eV on Mo)", "starting_structure": "a calculated one from the Alexandria database"}, "ground_state": {"method": "r²SCAN+U", "program": "dft", "energy_above_hull_meV_per_atom": 55, "magnetic_order": "ferromagnetic", "kind_of_order_is_decided_in_this_method": false}, "notes_on_the_results": {"notes": ["Electrons, whose edge lies at the zone-boundary point k = (1, 0, −0.5): 65 mₑ along b, 100 at 2° from the normal to the bc plane and 520 at 2° from c, with a harmonic mean of 110. Their density-of-states mass, that of one band with both spins which would hold as many carriers as all their valleys do, is 22.3 mₑ. At the edge's own wavevector, the next band of its spin lies 3.22 eV higher. Among the states within 0.1 eV of the edge, that vertical distance falls to about 1.91 eV. The other spin's edge lies about 1.09 eV higher.", "Holes, whose edge lies at Γ: 21.8 mₑ along b, 51 at 2° from a and 290 at 2° from the normal to the ab plane, with a harmonic mean of 43.6. Their density-of-states mass, that of one band with both spins which would hold as many carriers as all their valleys do, is 12.9 mₑ. At the edge's own wavevector, the next band of its spin lies 0.26 eV lower. Among the states within 0.1 eV of the edge, that vertical distance falls to about 0.12 eV. The other spin's edge lies about 1.34 eV lower.", "The remaining notes are on the crystal's structure and ground state.", "The crystal's relaxation began in space group P-1 with 12 atoms in the primitive cell, and ended within 0.03 Å of the higher symmetry of space group C2/m.", "The magnetic order is undecided, since the lowest states are too close to rank with confidence."], "on_the_method": {"known_error": "We have no test on magnets or on bands as narrow as its electrons' and holes', whose masses depend strongly on the functional and the U, and whose real carriers often hop as small polarons."}}, "run_times": {"this_property": ["r²SCAN+U single point with band energies, 5 runs (12 atoms, 240 k-points, spin-polarised): from 22 s (bands at 1 k-point) to 35 s (bands at 320 k-points) on 16 vCPUs (Intel Xeon), summing to 2.5 min.", "BoltzTraP2, band interpolation and Boltzmann transport (12 atoms, 3 bands, 319 irreducible k-points): 3 s on 4 vCPUs (AMD EPYC).", "Together these used 40 vCPU-minutes."]}}